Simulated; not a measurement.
{"formula": "Cu4O(AsO4)2", "space_group": "Pnma", "property": "effective masses", "method": {"name": "r²SCAN without spin–orbit coupling or phonons, as the bare bands' conductivity masses, averaged over each edge's carriers at 300 K", "program": "The DFT code and BoltzTraP2 26.3.1"}, "notes": ["A carrier's mass is the harmonic mean over directions.", "The distance to the next band is the least at one k-point, among the states within 0.1 eV of the edge.", "The masses are averaged over magnetic domains.", "The moments are held in their order, which a real crystal may have lost at 300 K. Another order, even of nearly the same energy, can halve or double a heavy mass.", "Values are capped at 50 mₑ. A heavier mass is only rough, and the interpolation's noise can make it far too light.", "Coordinates of k are in the reciprocal axes of the conventional cell.", "The remaining notes are on the crystal's structure and ground state.", "r²SCAN can choose the wrong magnetic order, or give one to a crystal that really has none."], "caution": "Some of these results are doubtful; see the notes after them.", "structure": {"cell": {"a": 8.241, "b": 6.384, "c": 13.897}, "sites": [["Cu", "4c", 0.0797, 0.25, 0.0875], ["Cu", "4c", 0.3653, 0.25, 0.9484], ["Cu", "8d", 0.1456, 0.0062, 0.6555], ["As", "4c", 0.1586, 0.25, 0.4113], ["As", "4c", 0.5016, 0.25, 0.6564], ["O", "4c", 0.0988, 0.25, 0.5293], ["O", "4c", 0.1134, 0.25, 0.7398], ["O", "4c", 0.1315, 0.25, 0.9375], ["O", "4c", 0.3118, 0.25, 0.0887], ["O", "4c", 0.3564, 0.25, 0.3941], ["O", "8d", 0.0865, 0.0255, 0.3597], ["O", "8d", 0.1179, 0.5355, 0.1491]], "relaxed_in": "r²SCAN", "starting_structure": "a measured one from the Crystallography Open Database"}, "values": {"electron_mass_mₑ": 8.8, "electron_masses_by_direction_mₑ": {"along b": 3.6, "along a": 15, "along c": "over 50"}, "electron_density_of_states_mass_mₑ": 7.6, "effective_density_of_conduction_states_at_300_K_per_cm3": 5.2e+20, "conduction_bottom_at": "zone-boundary point k = (0.5, 0, 0)", "distance_to_the_next_conduction_band_of_its_spin_eV": 0.04, "hole_mass_mₑ": 18, "hole_masses_by_direction_mₑ": {"along a": 10, "along c": 22, "along b": 36}, "hole_density_of_states_mass_mₑ": 11, "effective_density_of_valence_states_at_300_K_per_cm3": 9e+20, "valence_top_at": "zone-boundary point k = (0.5, 0.5, 0.5)", "distance_to_the_next_valence_band_of_its_spin_eV": 0.0}, "ground_state": {"method": "r²SCAN", "program": "dft", "energy_above_hull_meV_per_atom": 13, "magnetic_order": "antiferromagnetic", "kind_of_order_is_decided_in_this_method": false}, "notes_on_the_results": {"notes": ["Electrons, whose edge lies at the zone-boundary point k = (0.5, 0, 0): 3.64 mₑ along b, 15.2 along a and 1200 along c, with a harmonic mean of 8.80. Their density-of-states mass, with all bands and valleys, is 7.56 mₑ. At the edge's own wavevector, the next band of its spin lies 0.04 eV higher. Among the states within 0.1 eV of the edge, that vertical distance is no smaller.", "The gap of these bands, 1.09 eV, is well under HSE06's, 3.45, but HSE06 can overstate the gaps of such compounds, so either may be the nearer.", "The remaining notes are on the crystal's structure and ground state.", "The magnetic order is undecided, since the lowest states are too close to rank with confidence.", "In its magnetic order, a distortion shifts atoms by up to 0.08 Å, which is averaged out in the structure that is given.", "Without a U, the gap in r²SCAN of a compound with moments on an open d shell can be several times too narrow."], "on_the_method": {"known_error": "We have no test on magnets or on bands as narrow as its electrons' and holes', whose masses depend strongly on the functional, and whose real carriers often hop as small polarons."}}, "run_times": {"this_property": ["r²SCAN single point with band energies, 8 runs (60 atoms, 60 k-points, spin-polarised): from 4.2 min (bands at 42 k-points) to 10 min (bands at 160 k-points) on 16 vCPUs (AMD EPYC), summing to 67 min.", "BoltzTraP2, band interpolation and Boltzmann transport (60 atoms, 34 bands, 424 irreducible k-points): 7 s on 4 vCPUs (Intel Xeon).", "Together these used 18 vCPU-hours."]}}